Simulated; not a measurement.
{"material": "amorphous Si₀.₆B₀.₄O₀.₇₂N₀.₇₂ on Ge", "family": "amorphous insulators on silicon, germanium and other cubic channels", "design": {"channel": "Ge", "host": "Si", "guest": "B", "share": 0.4, "nitrogen": 0.5}, "what": "one cell of amorphous Si₀.₆B₀.₄O₀.₇₂N₀.₇₂", "formula": "B22N40O39Si33", "method": "Quenched from the melt with the learned potential PET-MAD, which also gave the vibrations, and relaxed with its cell in r²SCAN (our DFT code). The gap with vibrations is from one snapshot, so its difference from the gap at rest is noisy. A gap is at Γ. It passes over one filled level for every 20 anions, and up to as many empty ones that are spread over fewer than ten atoms. The optical permittivity is from r²SCAN in VASP.", "check_against_measurements": {"summary": "This method failed its check, against internal photoemission from one group on 12 channels and photoemission from seven groups on silicon. Between channels, a change in the insulator's conduction edge over the channel's valence edge was 0.68 eV off (root mean square), where 0.5 was allowed and predicting no change gives 0.70. A change of insulator was 0.69 eV off for electrons, against 0.64, and 0.87 for holes, against 0.92. Without silica, both were about twice as far off as predicting no change. Against internal photoemission, the conduction edges of insulators other than silica lay 0.5 eV too low on silicon, on average, and 0.5 eV too high on germanium. Barriers for holes were 0.7 eV too high on average, and Al₂O₃'s and HfO₂'s on silicon 0.9 to 2.3 eV too high. Nine of the alloy channels weren't compared, SiGe among them. The channel's gap, which the barrier for electrons subtracts, is unchecked, as are the density, the permittivity and the bonds.", "properties": {}}, "caveats": ["By our own rule, a cell is partly crystallised if its cations' strongest Bragg peak is over half a perfect crystal's. Glassy ones have 0.15 to 0.4 of it, and some lie between.", "The hybrid's gaps of these glasses can miss those of real films by about 2 eV either way. Silica's is 9.9 eV against a measured 8.9 (Afanas'ev and Stesmans, 2000)."], "quench_ps": 13.8, "partly_crystallised": false, "density_g_cm3": 2.294, "optical_permittivity_zz": 2.769, "gap_ev": {"r2scan": 4.377, "hse06": 5.29, "dielectric_dependent_pbe0": 7.085, "dielectric_dependent_pbe0_with_vibrations": 6.752}, "cations": {"B": {"anions_around": 2.909, "median_bond_angstrom": 1.43}, "Si": {"anions_around": 4.0, "median_bond_angstrom": 1.701}}, "largest_force_left_ev_angstrom": 0.043, "structure_from_learned_potential": {"lattice_angstrom": [[11.922, 0.0, 0.0], [0.0, 11.922, 0.0], [0.0, 0.0, 11.922]], "sites_fractional": [["N", 0.7516, 0.5056, 0.3749], ["B", 0.7403, 0.5613, 0.0587], ["O", 0.5937, 0.0299, 0.8501], ["N", 0.0856, 0.6856, 0.5481], ["Si", 0.2183, 0.6437, 0.0201], ["N", 0.1624, 0.2813, 0.857], ["B", 0.5251, 0.4989, 0.3334], ["Si", 0.6845, 0.7468, 0.9232], ["O", 0.9454, 0.217, 0.9034], ["O", 0.2433, 0.9535, 0.656], ["Si", 0.1309, 0.4605, 0.3755], ["N", 0.1391, 0.8812, 0.9884], ["N", 0.3882, 0.5296, 0.8101], ["N", 0.6524, 0.7562, 0.25], ["Si", 0.2285, 0.842, 0.7351], ["N", 0.013, 0.4193, 0.974], ["Si", 0.7017, 0.4265, 0.2594], ["Si", 0.6142, 0.9386, 0.9456], ["Si", 0.0564, 0.7934, 0.9016], ["O", 0.1067, 0.673, 0.954], ["B", 0.0015, 0.7188, 0.4608], ["O", 0.9368, 0.2221, 0.1523], ["B", 0.7377, 0.745, 0.1608], ["O", 0.4159, 0.9556, 0.4455], ["Si", 0.8893, 0.4835, 0.6899], ["N", 0.6393, 0.9906, 0.287], ["O", 0.3248, 0.7466, 0.7191], ["O", 0.0326, 0.7244, 0.215], ["B", 0.7308, 0.2213, 0.344], ["N", 0.02, 0.9555, 0.2115], ["N", 0.614, 0.2027, 0.3765], ["N", 0.1004, 0.107, 0.031], ["B", 0.8187, 0.0203, 0.6627], ["O", 0.3264, 0.3318, 0.475], ["N", 0.9914, 0.4469, 0.3403], ["Si", 0.5149, 0.7175, 0.2487], ["O", 0.2269, 0.9795, 0.1725], ["B", 0.9868, 0.4631, 0.2202], ["Si", 0.0608, 0.673, 0.6925], ["O", 0.2306, 0.6864, 0.1477], ["B", 0.5474, 0.5224, 0.137], ["Si", 0.7247, 0.875, 0.2944], ["N", 0.5519, 0.5363, 0.4502], ["Si", 0.2873, 0.2609, 0.7832], ["B", 0.6496, 0.1027, 0.7818], ["Si", 0.1875, 0.5766, 0.5626], ["O", 0.7832, 0.9198, 0.4123], ["O", 0.9858, 0.0438, 0.3963], ["O", 0.4094, 0.16, 0.5257], ["N", 0.7222, 0.6823, 0.0511], ["N", 0.4182, 0.3237, 0.8152], ["B", 0.8569, 0.8856, 0.9316], ["O", 0.5269, 0.1669, 0.1804], ["O", 0.8251, 0.5157, 0.992], ["N", 0.5469, 0.8067, 0.9236], ["Si", 0.4359, 0.7902, 0.0072], ["N", 0.93, 0.6284, 0.732], ["B", 0.343, 0.2491, 0.5516], ["Si", 0.666, 0.0694, 0.4068], ["Si", 0.541, 0.0304, 0.1889], ["Si", 0.0728, 0.2022, 0.1417], ["Si", 0.3096, 0.6129, 0.7164], ["N", 0.3371, 0.5824, 0.5754], ["Si", 0.3305, 0.0098, 0.752], ["O", 0.1454, 0.4601, 0.5087], ["O", 0.4708, 0.7417, 0.1251], ["O", 0.9297, 0.6413, 0.4174], ["N", 0.9627, 0.3842, 0.7444], ["O", 0.2172, 0.3729, 0.3175], ["O", 0.0771, 0.0646, 0.8273], ["O", 0.7897, 0.1355, 0.3955], ["N", 0.1713, 0.5788, 0.7082], ["B", 0.4307, 0.4305, 0.7541], ["Si", 0.1697, 0.1398, 0.8927], ["N", 0.3484, 0.899, 0.039], ["N", 0.0836, 0.5139, 0.1639], ["O", 0.486, 0.5135, 0.0354], ["N", 0.7736, 0.2999, 0.2615], ["B", 0.8623, 0.6994, 0.8064], ["O", 0.3462, 0.6793, 0.9638], ["O", 0.1733, 0.5922, 0.3462], ["N", 0.1003, 0.7928, 0.7645], ["N", 0.4216, 0.9606, 0.2329], ["N", 0.8278, 0.8209, 0.2051], ["O", 0.4487, 0.7889, 0.3449], ["O", 0.1532, 0.3066, 0.1127], ["N", 0.3008, 0.1251, 0.8316], ["O", 0.5521, 0.6179, 0.6648], ["Si", 0.9622, 0.8304, 0.2599], ["N", 0.5611, 0.3916, 0.2858], ["Si", 0.0157, 0.3317, 0.8557], ["N", 0.6032, 0.2091, 0.7663], ["Si", 0.8899, 0.5114, 0.426], ["B", 0.6755, 0.5568, 0.4587], ["O", 0.7507, 0.4899, 0.7105], ["O", 0.6015, 0.0318, 0.5225], ["N", 0.9846, 0.8291, 0.408], ["N", 0.9147, 0.9796, 0.9708], ["B", 0.8694, 0.3063, 0.1898], ["O", 0.0959, 0.1407, 0.2609], ["N", 0.2484, 0.5024, 0.0071], ["O", 0.7517, 0.0693, 0.7325], ["O", 0.7209, 0.6207, 0.5448], ["N", 0.9136, 0.7822, 0.8873], ["Si", 0.6886, 0.6083, 0.6828], ["B", 0.5134, 0.2601, 0.7927], ["B", 0.4279, 0.9035, 0.3435], ["O", 0.9011, 0.4708, 0.5522], ["Si", 0.4659, 0.0374, 0.5432], ["O", 0.2827, 0.261, 0.6486], ["B", 0.9109, 0.451, 0.0321], ["B", 0.3085, 0.3204, 0.3628], ["B", 0.332, 0.9439, 0.1512], ["N", 0.8976, 0.4217, 0.153], ["N", 0.2935, 0.9063, 0.8455], ["N", 0.4994, 0.574, 0.2442], ["Si", 0.5166, 0.2549, 0.2871], ["B", 0.2581, 0.899, 0.9571], ["O", 0.4715, 0.4264, 0.6484], ["N", 0.7386, 0.8774, 0.9356], ["Si", 0.4756, 0.5458, 0.5721], ["N", 0.6696, 0.4958, 0.1339], ["Si", 0.1306, 0.4294, 0.0556], ["Si", 0.9161, 0.944, 0.4627], ["Si", 0.9781, 0.0867, 0.9236], ["N", 0.7366, 0.6901, 0.7986], ["B", 0.0337, 0.0464, 0.2933], ["Si", 0.3785, 0.5334, 0.954], ["O", 0.4448, 0.0109, 0.6763], ["Si", 0.1308, 0.634, 0.2244], ["Si", 0.1098, 0.9702, 0.0987], ["O", 0.3807, 0.2615, 0.2983], ["O", 0.5777, 0.9896, 0.0653], ["N", 0.8893, 0.973, 0.5962]]}, "structure_after_r2scan": {"lattice_angstrom": [[11.756, -0.033, -0.087], [-0.033, 12.314, -0.201], [-0.087, -0.201, 11.748]], "sites_fractional": [["N", 0.7504, 0.5094, 0.3759], ["B", 0.7414, 0.5613, 0.0599], ["O", 0.6011, 0.01, 0.8395], ["N", 0.0859, 0.6867, 0.5489], ["Si", 0.2163, 0.6377, 0.0198], ["N", 0.1602, 0.2751, 0.8538], ["B", 0.5231, 0.498, 0.3326], ["Si", 0.6855, 0.7435, 0.9309], ["O", 0.9413, 0.2151, 0.8929], ["O", 0.2512, 0.9383, 0.6516], ["Si", 0.1306, 0.4676, 0.3726], ["N", 0.1376, 0.8875, 0.987], ["N", 0.3863, 0.5199, 0.8088], ["N", 0.6535, 0.7637, 0.2562], ["Si", 0.2359, 0.8366, 0.7367], ["N", 0.0093, 0.4135, 0.9696], ["Si", 0.7023, 0.4285, 0.2576], ["Si", 0.6111, 0.9307, 0.9441], ["Si", 0.0587, 0.7955, 0.9028], ["O", 0.1073, 0.6788, 0.9547], ["B", 0.0026, 0.7232, 0.4608], ["O", 0.9321, 0.2254, 0.1464], ["B", 0.739, 0.7466, 0.1665], ["O", 0.423, 0.9518, 0.4481], ["Si", 0.8921, 0.4866, 0.6925], ["N", 0.6455, 0.9978, 0.2835], ["O", 0.3301, 0.7394, 0.7323], ["O", 0.0357, 0.7272, 0.2157], ["B", 0.7329, 0.2289, 0.3422], ["N", 0.0264, 0.956, 0.2128], ["N", 0.6151, 0.2099, 0.3728], ["N", 0.0967, 0.1099, 0.0281], ["B", 0.8262, 0.024, 0.6669], ["O", 0.3045, 0.3165, 0.4736], ["N", 0.9887, 0.4556, 0.3383], ["Si", 0.5164, 0.7158, 0.2525], ["O", 0.2351, 0.9963, 0.1631], ["B", 0.9814, 0.4675, 0.2171], ["Si", 0.0612, 0.6742, 0.695], ["O", 0.2333, 0.6796, 0.15], ["B", 0.5483, 0.5228, 0.1382], ["Si", 0.7279, 0.8829, 0.2952], ["N", 0.5505, 0.5316, 0.4527], ["Si", 0.2874, 0.2526, 0.7825], ["B", 0.6527, 0.0951, 0.7887], ["Si", 0.1873, 0.5805, 0.5623], ["O", 0.7898, 0.9298, 0.4137], ["O", 0.9929, 0.0431, 0.4011], ["O", 0.4083, 0.1576, 0.512], ["N", 0.7238, 0.679, 0.0572], ["N", 0.4175, 0.3208, 0.8133], ["B", 0.8548, 0.8878, 0.9338], ["O", 0.5202, 0.1628, 0.1796], ["O", 0.8248, 0.5166, 0.9889], ["N", 0.5455, 0.8003, 0.9244], ["Si", 0.4353, 0.7797, 0.009], ["N", 0.9321, 0.6281, 0.7392], ["B", 0.3349, 0.2373, 0.5448], ["Si", 0.6693, 0.0824, 0.4034], ["Si", 0.5399, 0.0313, 0.1878], ["Si", 0.069, 0.2045, 0.1406], ["Si", 0.3113, 0.6096, 0.7209], ["N", 0.3377, 0.582, 0.5767], ["Si", 0.3308, 0.0073, 0.7507], ["O", 0.1451, 0.466, 0.5074], ["O", 0.4747, 0.7302, 0.1242], ["O", 0.9261, 0.6497, 0.4149], ["N", 0.9599, 0.3829, 0.7392], ["O", 0.22, 0.3856, 0.3117], ["O", 0.073, 0.0647, 0.8204], ["O", 0.7943, 0.1466, 0.3932], ["N", 0.1702, 0.582, 0.7094], ["B", 0.4281, 0.4229, 0.7505], ["Si", 0.1664, 0.139, 0.8895], ["N", 0.3457, 0.8819, 0.0444], ["N", 0.0781, 0.5174, 0.1609], ["O", 0.4838, 0.5089, 0.0365], ["N", 0.7734, 0.3053, 0.2606], ["B", 0.8639, 0.6998, 0.8127], ["O", 0.345, 0.6695, 0.9623], ["O", 0.1736, 0.5953, 0.3477], ["N", 0.1042, 0.7927, 0.7655], ["N", 0.4256, 0.9568, 0.2346], ["N", 0.8306, 0.8245, 0.2059], ["O", 0.4425, 0.7883, 0.3431], ["O", 0.1474, 0.3092, 0.1147], ["N", 0.2989, 0.1217, 0.8313], ["O", 0.5513, 0.6073, 0.6731], ["Si", 0.968, 0.8338, 0.2602], ["N", 0.5586, 0.3929, 0.2802], ["Si", 0.0126, 0.3268, 0.8491], ["N", 0.6021, 0.1973, 0.7924], ["Si", 0.8905, 0.5219, 0.4264], ["B", 0.6739, 0.5568, 0.4616], ["O", 0.7517, 0.4914, 0.711], ["O", 0.6065, 0.0468, 0.5204], ["N", 0.9899, 0.832, 0.4112], ["N", 0.9066, 0.9869, 0.9607], ["B", 0.8674, 0.3094, 0.186], ["O", 0.09, 0.1433, 0.2599], ["N", 0.243, 0.4998, 0.0051], ["O", 0.7571, 0.0756, 0.7339], ["O", 0.7195, 0.6228, 0.5496], ["N", 0.9143, 0.7867, 0.8906], ["Si", 0.6897, 0.6061, 0.6874], ["B", 0.5132, 0.2541, 0.8055], ["B", 0.4304, 0.9007, 0.3436], ["O", 0.907, 0.4851, 0.5533], ["Si", 0.4688, 0.0432, 0.5402], ["O", 0.2807, 0.2427, 0.6464], ["B", 0.9072, 0.4485, 0.0269], ["B", 0.3017, 0.3213, 0.3587], ["B", 0.3341, 0.9415, 0.1509], ["N", 0.8938, 0.4197, 0.1482], ["N", 0.2983, 0.9106, 0.8472], ["N", 0.5042, 0.5754, 0.248], ["Si", 0.5152, 0.2586, 0.2823], ["B", 0.2597, 0.8973, 0.9582], ["O", 0.467, 0.4198, 0.6428], ["N", 0.7375, 0.8711, 0.9508], ["Si", 0.4747, 0.5384, 0.5749], ["N", 0.6713, 0.4978, 0.1337], ["Si", 0.1266, 0.4274, 0.0556], ["Si", 0.924, 0.9469, 0.4675], ["Si", 0.9721, 0.0891, 0.9158], ["N", 0.7375, 0.6888, 0.8038], ["B", 0.0353, 0.0482, 0.2948], ["Si", 0.3756, 0.5261, 0.9535], ["O", 0.4439, 0.0235, 0.6737], ["Si", 0.1295, 0.6346, 0.2247], ["Si", 0.1114, 0.9785, 0.0963], ["O", 0.3778, 0.268, 0.2932], ["O", 0.5686, 0.9925, 0.0587], ["N", 0.9007, 0.9755, 0.6041]]}, "run_times": ["r²SCAN and HSE06 on the channel's crystal in our DFT code (8 atoms): 44 s on 16 vCPUs (Intel Xeon).", "melt, quench and vibrations of the glass with PET-MAD, 6 runs (134 atoms): 2,565 to 3,136 s each on 4 vCPUs (AMD EPYC).", "r²SCAN relaxation of the glass in our DFT code, 6 runs (134 atoms): 119 to 272 s each on 16 vCPUs (AMD EPYC).", "levels of the glass in our DFT code, once with HSE06 and twice with dielectric-dependent PBE0, 6 runs (134 atoms): 158 to 208 s each on 16 vCPUs (AMD EPYC).", "melt and quench of the insulator on the channel with PET-MAD, 10 runs (264 atoms): 632 to 1,518 s each on 16 vCPUs (AMD EPYC, Intel Xeon).", "r²SCAN relaxation of the stack in our DFT code, 10 runs (264 atoms): 298 to 759 s each on 16 vCPUs (AMD EPYC, Intel Xeon)."]}